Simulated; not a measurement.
{"formula": "NbCo2P", "space_group": "Pnma", "property": "relaxed structure and formation energy", "method": {"name": "r²SCAN", "program": "dft", "known_error": "On magnetic metals in our tests, it missed measured formation enthalpies by 0.08 eV per atom and volumes by 2% on average. Its competing phases and elements may have used any of our builds. Put on one zero, their energies agreed within 0.13 meV per atom in nine of ten, but about one magnetic run in fifty ended in another state."}, "notes": ["A learned potential took the relaxation's first steps, and DFT finished it. No distortion of lower symmetry was looked for, except any that an order of spins or orbitals brings, so the crystal may be unstable against one.", "The hull is built from a list of measured and predicted phases of these elements, in the same method. Most of those were relaxed by a learned potential and then loosely by DFT, which in a few left the potential's cell as it was.", "In our tests the cohesive energies of 22 transition metals missed by 0.4 eV per atom on average, and a compound carries its elements' errors in proportion.", "The states at the Fermi level are averaged over about 0.1 eV.", "A label such as Nb1 counts that element's sites, in the structure's order.", "The formation energy is relative to bcc Nb, ferromagnetic fcc Co (lower in r²SCAN than its usual form) and black P (measured enthalpies usually start from red P or else from white P, which lies higher).", "Our list of phases has no other structure of this formula, so none was compared.", "r²SCAN puts the magnetic metals Cr, Fe and Co too low in energy beside many of their compounds, so one that has been made can seem unstable, most of all where that element is among its competing phases. In our tests, the formation energies of CoSb, Co₂P, Zr₂Co, HfCo₂, FeGe, FeSi and Cr₃Si lay about 0.1 to 0.2 eV per atom above measured ones, but those of Pt's alloys with Cr or Fe (CrPt₃, FePt, FePt₃ and Fe₃Pt) lay about as far below.", "r²SCAN can give a metal moments that are too large, or that the real one lacks, and can choose the wrong order."], "values": {"formation_energy_eV_per_atom": -0.56, "energy_above_hull_meV_per_atom": 99, "cohesive_energy_eV_per_atom": 5.38, "band_gap_eV": 0.0, "states_at_fermi_level_per_eV_per_atom": 0.53, "unenhanced_sommerfeld_coefficient_mJ_per_K2_per_mol_of_atoms": 1.26, "density_g_per_cm3": 8.29, "volume_Å3_per_atom": 12.11, "magnetic_order": "antiferromagnetic", "kind_of_order_is_decided_in_this_method": true, "net_moment_μB_per_formula_unit": 0.0, "dimensions_of_bonding": 3, "is_polar": false, "nearest_neighbours_Å": {"Co–P": 2.21, "Nb–P": 2.47}, "neighbours": {"Nb1": "3 P (1 at 2.47, 1 at 2.59 and 1 at 2.62 Å), 10 Co at 2.66 to 2.86 Å and 2 Nb at 3.34 Å [2 more P at 3.41 Å]", "Nb2": "3 P (1 at 2.50, 1 at 2.57 and 1 at 2.62 Å), 10 Co at 2.65 to 2.91 Å and 2 Nb at 3.34 Å [2 more P at 3.40 Å]", "Co1": "3 P (1 at 2.24, 1 at 2.25 and 1 at 2.27 Å), 4 Co at 2.51 to 2.63 Å and 5 Nb at 2.65 to 2.86 Å", "Co2": "3 P (1 at 2.21, 1 at 2.26 and 1 at 2.27 Å), 4 Co (1 at 2.50 and 3 at 2.62 Å) and 5 Nb at 2.68 to 2.91 Å", "P1": "6 Co (2 at 2.21 and 4 at 2.27 Å) and 3 Nb (1 at 2.47 and 2 at 2.62 Å)", "P2": "6 Co (2 at 2.24, 2 at 2.25 and 2 at 2.26 Å) and 3 Nb (1 at 2.50, 1 at 2.57 and 1 at 2.59 Å)"}, "lowest_mixture_of_other_formulas": [{"formula": "NbCoP", "space_group": "Pnma", "share_of_atoms": 0.75, "formation_energy_eV_per_atom": -0.879, "structure_is_from": "the Materials Project"}, {"formula": "Co", "share_of_atoms": 0.25}], "energy_above_that_mixture_meV_per_atom": 99}, "structure": {"cell": {"a": 13.061, "b": 6.27, "c": 4.731}, "sites": [["Nb", "4c", 0.1084, 0.25, 0.2492], ["Nb", "4c", 0.3599, 0.25, 0.5226], ["Co", "8d", 0.0352, 0.0498, 0.7523], ["Co", "8d", 0.2143, 0.5505, 0.5389], ["P", "4c", 0.1801, 0.25, 0.766], ["P", "4c", 0.4295, 0.25, 0.0153]], "relaxed_in": "r²SCAN", "before_relaxation": {"source": "a calculated one from the Alexandria database", "space_group": "Pnma", "cell": {"a": 13.104, "b": 6.323, "c": 4.763}, "sites": [["Nb", "4c", 0.1089, 0.25, 0.2418], ["Nb", "4c", 0.3615, 0.25, 0.525], ["Co", "8d", 0.0356, 0.0517, 0.7538], ["Co", "8d", 0.2139, 0.552, 0.5352], ["P", "4c", 0.182, 0.25, 0.7581], ["P", "4c", 0.4306, 0.25, 0.0191]]}}, "notes_on_the_results": {"notes": ["Through its 3 P, each Nb shares edges with 2 Co, and corners with 6 Nb (Nb–P–Nb 85 to 138°) and 14 Co. Through its 3 P, Co1 shares edges with 1 Nb and 3 Co, and corners with 7 Nb and 9 Co (Co–P–Co 103 to 148°). Through its 3 P, Co2 shares edges with 1 Nb and 2 Co, and corners with 7 Nb and 11 Co (Co–P–Co 72 to 148°)."]}, "run_times": {"relaxation_and_ground_state": ["The learned potential PET-OMat, first guess at the structure, which DFT may not use (32 atoms): 7 s on 4 vCPUs (AMD EPYC).", "r²SCAN single point, 2 runs (32 atoms, 24 k-points, spin-polarised): 73 s to 2.1 min each on 4 vCPUs (Intel Xeon).", "r²SCAN single point, 46 runs: from 11 s (32 atoms, 80 k-points, light settings) to 4.8 min (32 atoms, 240 k-points, spin-polarised) on 16 vCPUs, summing to 93 min.", "r²SCAN relaxation, 6 runs (32 atoms, 96 k-points, spin-polarised): from 95 s to 5.3 min (both of those: 5 steps) on 16 vCPUs (Intel Xeon), summing to 15 min.", "r²SCAN single point with band energies (32 atoms, 240 k-points, bands at 190 k-points, spin-polarised): 8.7 min on 16 vCPUs (Intel Xeon).", "Together these used 31 vCPU-hours."]}}